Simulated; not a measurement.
{"title": "SiH₄(g) + H* → SiH₃* + H₂(g), at a surface P atom on H-covered GaP(001)-2×2", "sort": "exchange with a surface group", "process": "epitaxy on GaP from the vapour, or its doping, pretreatment or contamination", "equation": "SiH₄(g) + H* → SiH₃* + H₂(g)", "surface": "H-covered GaP(001)-2×2: rows of P dimers. One atom of each dimer bears H. The site is a surface P atom. In the equation, * marks a group on the surface.", "molecules": ["silane"], "series": [{"series": "exchange with a surface group, as the crystal changes (reaction: SiH₄(g) + H* → SiH₃* + H₂(g); face: (001)-2×2; cover of the other sites: H; at a surface P atom)", "what_changes": "the crystal", "here": "GaP"}, {"series": "exchange with a surface group, as the reaction changes (crystal: GaP; face: (001)-2×2; cover of the other sites: H; at a surface P atom)", "what_changes": "the reaction", "here": "SiH₄(g) + H* → SiH₃* + H₂(g)"}], "method": {"slab": "The slab has 7 atomic layers, and was built at the bulk's r²SCAN+rVV10 lattice constants. Its lowest two layers are held, as is the underside's ending of H on three dangling bonds in four. The top's reconstruction and cover were chosen, and weren't tested against others. For this record DFT relaxed all but the 28 held atoms of the slab's 72 (Ga₂₄P₃₂H₁₆), in a periodic cell of 10.87 by 10.87 Å at 90° (1.18 nm²) that is 27.5 Å high.", "dft": "Plane-wave PAW DFT in our DFT code, with a cutoff of 510 eV (around which the plane waves fade out), a 2×2 mesh of k-points shifted from Γ by 0.5 and 0.5 of a step, Gaussian smearing of 0.02 eV and a dipole correction. Each gas is one molecule in a box, at the same cutoff. Structures were converged on r²SCAN+rVV10's own forces, to 0.03 eV/Å unless a doubt says otherwise, by our optimiser, in which a learned potential only chooses the next point. Each energy is then a single point with a search for lower electronic states, magnetic ones included. The values in HSE06-D3(BJ), rev-vdW-DF2, RPBE and ωB97M-V are such single points on r²SCAN+rVV10's structures, and not those methods' own minima or saddles. RPBE has no dispersion term, so can put a state that dispersion binds, as it does a large adsorbed molecule, far too high.", "search": "Paths were searched with the potential PET-MAD (PET-MAD-S 1.6, learned from r²SCAN without spin), with D3(BJ) added. From 2 choices of reacting atoms it relaxed 118 poses with the bonds half made, tried to climb from 17 of them to saddles, and drove the bonds from 10 other starts, and found 18 paths, repeats included. The choices were of these sorts: the molecule's H atom bonds to the surface group's H atom, and the rest of the molecule stays on the surface; the molecule's Si atom gives one of its own H atoms to the leaving group, and takes the surface's. 3 of the lowest paths were then tried in DFT. The record gives one that runs downhill from the gas if there is one, and otherwise the lowest, preferring those without side reactions. Each saddle has a negative curvature in DFT, and was followed down on both sides. A lower path, or another reaction altogether, may exist. Any barrier between the gas and the path's start wasn't searched for in DFT.", "zero_point_terms": "They are harmonic, from the vibrations of 10 atoms at and around the reacting bonds, with all the others held. Each is for r²SCAN+rVV10's own states, and needn't suit a method whose value is between others. ", "warnings": "The optimiser's points go through the program's interface for dynamics, which can warn of a trajectory's energy whenever the search jumps to an unrelated structure. A real change of electronic state at a given structure shows against its single point, and is then listed as a doubt."}, "known_errors": ["This sort of step hasn't been checked against measurements. Where 17 of our saddles' energies from the gas were set against experiments, mostly for small molecules on silicon and metals, r²SCAN+rVV10 was off by 0.38 eV on average (70% of their mean size), and too low in 16. On the same structures the error was 0.30 eV (55%) in rev-vdW-DF2, 0.28 eV (51%) in RPBE.", "In 94 random steps of this kind, a second search with two to four times the tries found a path more than 0.1 eV lower, or one with no barrier, in 6, where barriers averaged 1.0 eV. Six slower ones hadn't ended, and neither search can find a mechanism that wasn't among its routes.", "On our structures, mostly of non-metals, VASP's single points repeated 133 of r²SCAN+rVV10's barriers to 0.008 eV on average (1% of their mean size), and 159 reaction energies to 0.012 eV (1%). A finer k-mesh moved such values by under 0.01 eV on average (under 1%), and by 0.17 eV at most.", "Energies are electronic ones, extrapolated to no smearing, with no zero-point, thermal or entropy terms and no spin–orbit coupling. They hold for this slab and coverage, and the slab's size wasn't varied for this case."], "reacting_bonds": {"site_and_mechanism": "the molecule's H atom bonds to the surface group's H atom, and the rest of the molecule stays on the surface", "bonds_to_form": ["H74–H71"], "bonds_to_break": ["Si73–H74", "P4–H71"], "pairs_that_the_search_drew_together": ["Si73–P4"]}, "outcome": "One saddle was found on the path.", "values": [{"quantity": "barrier", "definition": "The energy of the saddle less that of the path's start.", "eV": {"r²SCAN+rVV10": 1.4, "HSE06-D3(BJ)": 1.43, "rev-vdW-DF2": 1.36, "RPBE": 1.48, "ωB97M-V": 1.86}, "agreement": "The slab's 4 methods with dispersion span 0.50 eV, or 36% of r²SCAN+rVV10's value.", "zero_point_term_to_add_eV": {"r²SCAN+rVV10": -0.07}}, {"quantity": "saddle's energy from the gas", "definition": "The energy of the saddle less that of the reactants apart. It's negative where the saddle lies below the gas's level.", "eV": {"r²SCAN+rVV10": 1.15, "HSE06-D3(BJ)": 1.06, "rev-vdW-DF2": 1.12, "RPBE": 1.66, "ωB97M-V": 1.54}, "agreement": "The slab's 4 methods with dispersion agree on the sign, and span 0.48 eV, or 42% of r²SCAN+rVV10's value. RPBE, without dispersion, has the same sign as r²SCAN+rVV10.", "zero_point_term_to_add_eV": {"r²SCAN+rVV10": -0.03}}, {"quantity": "reverse barrier", "definition": "The energy of the saddle less that of the path's end.", "eV": {"r²SCAN+rVV10": 0.79, "HSE06-D3(BJ)": 0.8, "rev-vdW-DF2": 0.87, "RPBE": 1.1, "ωB97M-V": 1.07}, "agreement": "The slab's 4 methods with dispersion span 0.28 eV, or 35% of r²SCAN+rVV10's value.", "zero_point_term_to_add_eV": {"r²SCAN+rVV10": 0.03}}, {"quantity": "largest rise", "definition": "Each method's own largest rise from one state to a later one, between the reactants and the products, among the states that it calculated. In r²SCAN+rVV10 it's from the path's start to the saddle.", "eV": {"r²SCAN+rVV10": 1.4, "HSE06-D3(BJ)": 1.43, "rev-vdW-DF2": 1.36, "RPBE": 1.66, "ωB97M-V": 1.86}, "agreement": "The slab's 4 methods with dispersion span 0.50 eV, or 36% of r²SCAN+rVV10's value.", "zero_point_term_to_add_eV": {"r²SCAN+rVV10": -0.07}}, {"quantity": "adsorption energy", "definition": "The energy of the path's start less that of the reactants apart. It's negative where the gas binds, before it reacts. Only places near the reacting sites were searched.", "eV": {"r²SCAN+rVV10": -0.25, "HSE06-D3(BJ)": -0.37, "rev-vdW-DF2": -0.24, "RPBE": 0.17, "ωB97M-V": -0.32}, "agreement": "The slab's 4 methods with dispersion agree on the sign, and span 0.13 eV, or 52% of r²SCAN+rVV10's value. RPBE, without dispersion, has the opposite sign to r²SCAN+rVV10.", "zero_point_term_to_add_eV": {"r²SCAN+rVV10": 0.04}}, {"quantity": "reaction energy", "definition": "The energy of the products apart less that of the reactants apart. It's negative where the step releases energy. The surface after was relaxed from this path's end, and may not be in its lowest form.", "eV": {"r²SCAN+rVV10": 0.39, "HSE06-D3(BJ)": 0.33, "rev-vdW-DF2": 0.29, "RPBE": 0.57, "ωB97M-V": 0.52}, "agreement": "The slab's 4 methods with dispersion agree on the sign, and span 0.23 eV, or 59% of r²SCAN+rVV10's value. RPBE, without dispersion, has the same sign as r²SCAN+rVV10.", "zero_point_term_to_add_eV": {"r²SCAN+rVV10": -0.12}}, {"quantity": "reaction energy to the lowest product found", "definition": "The same equation's energy, to the lowest product of a separate search over sites and conformers, which a learned potential proposed and DFT relaxed. No path to that product was calculated. This case's series take this value. In it P4 is bonded to Si73, P5, Ga14 and Ga12; H71 is bonded to Si73; Si73 is bonded to H71, H76, H77 and P4.", "eV": {"r²SCAN+rVV10": -0.32, "HSE06-D3(BJ)": -0.42, "rev-vdW-DF2": -0.35, "RPBE": -0.08, "ωB97M-V": -0.27}, "agreement": "The slab's 4 methods with dispersion agree on the sign, and span 0.15 eV, or 47% of r²SCAN+rVV10's value. RPBE, without dispersion, has the same sign as r²SCAN+rVV10."}, {"quantity": "reaction energy before anything leaves", "definition": "The energy of the path's end less that of the reactants apart.", "eV": {"r²SCAN+rVV10": 0.36, "HSE06-D3(BJ)": 0.26, "rev-vdW-DF2": 0.25, "RPBE": 0.56, "ωB97M-V": 0.47}, "agreement": "The slab's 4 methods with dispersion agree on the sign, and span 0.22 eV, or 61% of r²SCAN+rVV10's value. RPBE, without dispersion, has the same sign as r²SCAN+rVV10.", "zero_point_term_to_add_eV": {"r²SCAN+rVV10": -0.07}}, {"quantity": "desorption energy of what leaves", "definition": "The energy of the products apart less that of the path's end. It includes the surface's relaxation afterwards, and no barrier to it was searched for.", "eV": {"r²SCAN+rVV10": 0.03, "HSE06-D3(BJ)": 0.06, "rev-vdW-DF2": 0.04, "RPBE": 0.01, "ωB97M-V": 0.05}, "agreement": "The slab's 4 methods with dispersion agree on the sign, and span 0.03 eV.", "zero_point_term_to_add_eV": {"r²SCAN+rVV10": -0.05}}], "rate_constants": {"about": "log₁₀ of rates in s⁻¹ over one saddle at one site, by harmonic transition-state theory. Each takes its method's energies, and r²SCAN+rVV10's quantum vibrations of the atoms that the zero-point terms cover, with those under 50 cm⁻¹ raised to that. The spread is that of the methods with dispersion. It isn't the whole error, since tunnelling, other paths, anharmonic motion and the other atoms' entropy are left out. None is given where a barrier is too low for the theory, or from a molecule that the method binds by under 3kT. They haven't been checked against measurements, and aren't rates of growth or etching.", "tables": [{"of": "From the gas over the saddle. It's for a free site and an ideal gas at 1 Torr, and holds while adsorbed molecules mostly desorb again. None is given where they would mostly fill the site. ", "rates": [{"celsius": 400, "log10_per_second": {"r²SCAN+rVV10": -5.8, "HSE06-D3(BJ)": -5.1, "rev-vdW-DF2": -5.5, "RPBE": -9.6, "ωB97M-V": -8.7}, "spread_in_decades": 3.6}, {"celsius": 550, "log10_per_second": {"r²SCAN+rVV10": -4.1, "HSE06-D3(BJ)": -3.6, "rev-vdW-DF2": -3.9, "RPBE": -7.2, "ωB97M-V": -6.5}, "spread_in_decades": 2.9}, {"celsius": 700, "log10_per_second": {"r²SCAN+rVV10": -2.9, "HSE06-D3(BJ)": -2.5, "rev-vdW-DF2": -2.8, "RPBE": -5.6, "ωB97M-V": -5.0}, "spread_in_decades": 2.5}]}, {"of": "From the path's start over the saddle. The molecule can desorb instead, so this doesn't rank gases by how readily they react. ", "rates": [{"celsius": 400, "log10_per_second": {"r²SCAN+rVV10": 1.5, "HSE06-D3(BJ)": 1.2, "rev-vdW-DF2": 1.8, "RPBE": null, "ωB97M-V": -2.0}, "spread_in_decades": 3.8}, {"celsius": 550, "log10_per_second": {"r²SCAN+rVV10": null, "HSE06-D3(BJ)": 3.1, "rev-vdW-DF2": null, "RPBE": null, "ωB97M-V": 0.4}}, {"celsius": 700, "log10_per_second": {"r²SCAN+rVV10": null, "HSE06-D3(BJ)": 4.4, "rev-vdW-DF2": null, "RPBE": null, "ωB97M-V": 2.1}}]}]}, "states": {"about": "All of these are r²SCAN+rVV10's, unless a key names another method. An atom's number is its place in the cell, and a bonded neighbour is any atom within about 1.3 times the sum of the covalent radii, which at a saddle can be a mere contact. Energies count from the surface before the step, with any arriving gas far away. An imaginary wavenumber is from DFT's curvature along a direction that the optimiser's model gave, so its size is a lower limit. Stiff vibrations are the harmonic ones above 1300 cm⁻¹, of the atoms around the reacting bonds alone. Bader's charges are left out where their basins were doubtful, and on a slab with covalent bonds between like atoms, where their signs can mislead. Löwdin's are on another scale, and are too positive by the electrons that their orbitals miss, as their mean shows. A slab's gap and edges are those of the whole thin slab at its k-points, surface states and underside included, so they aren't the material's own. Those points omit Γ, so they can overstate even the slab's gap, and serve only to compare states. Where a molecule has no bound empty level, its LUMO is a state of its box. The dipole is the whole cell's, and is positive where its positive end is on top.", "in_order": [{"state": "the surface before the step", "is": "a minimum", "lengths_Å": {"P4–H71": 1.41}, "stiff_vibrations_per_cm": [2400], "bonded_neighbours_Å": {"P4": "H71 1.41, P5 2.24, Ga14 2.42, Ga12 2.42", "H71": "P4 1.41"}, "loewdin_charges_e": {"P4": 0.18, "H71": 0.06, "mean of all atoms": 0.03}, "gap_eV": {"r²SCAN+rVV10": 1.9, "HSE06-D3(BJ)": 2.47}, "band_edges_from_the_vacuum_eV": {"r²SCAN+rVV10": {"highest_filled": -5.06, "lowest_empty": -3.16}, "HSE06-D3(BJ)": {"highest_filled": -5.36, "lowest_empty": -2.89}}, "dipole_e_Å": -0.25}, {"state": "the arriving gas", "is": "a molecule of SiH₄", "lengths_Å": {"Si73–H74": 1.48}, "stiff_vibrations_per_cm": [2237, 2242, 2243, 2244], "bonded_neighbours_Å": {"Si73": "H76 1.48, H75 1.48, H74 1.48, H77 1.48", "H74": "Si73 1.48"}, "loewdin_charges_e": {"Si73": 0.56, "H74": -0.08, "mean of all atoms": 0.05}, "homo_lumo_gap_eV": {"r²SCAN+rVV10": 8.81, "HSE06-D3(BJ)": 9.0}}, {"state": "the path's start", "is": "a minimum", "energy_eV": -0.25, "lengths_Å": {"H74–H71": 3.01, "Si73–H74": 1.48, "P4–H71": 1.41, "Si73–P4": 4.08}, "stiff_vibrations_per_cm": [2205, 2228, 2235, 2241, 2402], "bonded_neighbours_Å": {"P4": "H71 1.41, P5 2.24, Ga14 2.42, Ga12 2.42", "H71": "P4 1.41", "Si73": "H75 1.48, H76 1.48, H74 1.48, H77 1.49", "H74": "Si73 1.48"}, "loewdin_charges_e": {"P4": 0.18, "H71": 0.05, "Si73": 0.53, "H74": -0.07, "mean of all atoms": 0.03}, "gap_eV": {"r²SCAN+rVV10": 1.9, "HSE06-D3(BJ)": 2.47}, "dipole_e_Å": -0.22}, {"state": "the saddle", "is": "a saddle", "energy_eV": 1.15, "lengths_Å": {"H74–H71": 0.91, "Si73–H74": 1.84, "P4–H71": 1.89, "Si73–P4": 3.82}, "angles_deg": {"Si73–H74–H71": 121, "P4–H71–H74": 164}, "imaginary_wavenumber_per_cm": 538, "stiff_vibrations_per_cm": [2024, 2157, 2234, 2258], "bonded_neighbours_Å": {"P4": "P5 2.27, Ga14 2.38, Ga12 2.38", "H71": "H74 0.91", "Si73": "H75 1.48, H76 1.48, H77 1.49, H74 1.84, P2 2.42", "H74": "H71 0.91, Si73 1.84"}, "loewdin_charges_e": {"P4": -0.05, "H71": 0.1, "Si73": 0.56, "H74": -0.09, "mean of all atoms": 0.03}, "gap_eV": {"r²SCAN+rVV10": 1.85, "HSE06-D3(BJ)": 2.39}, "dipole_e_Å": -0.14, "other_bonds_since_the_reactants": "P2–Si73 formed"}, {"state": "the path's end", "is": "a minimum", "energy_eV": 0.36, "lengths_Å": {"H74–H71": 0.74, "Si73–H74": 4.53, "P4–H71": 3.3, "Si73–P4": 5.22}, "stiff_vibrations_per_cm": [2220, 2237, 2240, 4383], "bonded_neighbours_Å": {"P4": "P5 2.28, Ga14 2.37, Ga12 2.37", "H71": "H74 0.74", "Si73": "H77 1.48, H76 1.48, H75 1.48, P2 2.24", "H74": "H71 0.74"}, "loewdin_charges_e": {"P4": -0.13, "H71": 0.04, "Si73": 0.54, "H74": 0.03, "mean of all atoms": 0.03}, "gap_eV": {"r²SCAN+rVV10": 1.84, "HSE06-D3(BJ)": 2.36}, "dipole_e_Å": -0.17, "other_bonds_since_the_reactants": "P2–Si73 formed"}, {"state": "the surface after the step", "is": "a minimum", "lengths_Å": {"Si73–P4": 5.23}, "stiff_vibrations_per_cm": [2220, 2237, 2238], "bonded_neighbours_Å": {"P4": "P5 2.28, Ga14 2.37, Ga12 2.37", "Si73": "H76 1.48, H75 1.48, H77 1.48, P2 2.24"}, "loewdin_charges_e": {"P4": -0.13, "Si73": 0.54, "mean of all atoms": 0.03}, "gap_eV": {"r²SCAN+rVV10": 1.84, "HSE06-D3(BJ)": 2.36}, "band_edges_from_the_vacuum_eV": {"r²SCAN+rVV10": {"highest_filled": -4.86, "lowest_empty": -3.02}, "HSE06-D3(BJ)": {"highest_filled": -5.13, "lowest_empty": -2.78}}, "dipole_e_Å": -0.15, "other_bonds_since_the_reactants": "P2–Si73 formed"}, {"state": "the leaving gas", "is": "a molecule of H₂", "lengths_Å": {"H74–H71": 0.74}, "stiff_vibrations_per_cm": [4428], "bonded_neighbours_Å": {"H71": "H74 0.74", "H74": "H71 0.74"}, "loewdin_charges_e": {"H71": 0.04, "H74": 0.04, "mean of all atoms": 0.04}, "homo_lumo_gap_eV": {"r²SCAN+rVV10": 10.91, "HSE06-D3(BJ)": 11.49}}]}, "structures": {"about": "Positions in Å of the reacting groups and the atoms that hold them, with the vacuum along +z. The slab is periodic in its plane, so two bonded atoms may be printed a cell apart. The minima and saddles are r²SCAN+rVV10's.", "the path's start": "P2 10.08 0.88 15.15; P4 6.20 4.76 14.85; P5 4.63 6.33 15.15; Ga12 5.27 2.82 13.73; Ga14 8.13 5.69 13.73; H71 6.52 4.44 16.19; Si73 9.19 3.60 17.37; H74 8.79 4.81 18.14; H75 10.44 3.04 17.93; H76 8.10 2.60 17.43; H77 9.40 4.00 15.96", "the saddle": "P2 10.06 0.89 14.94; P4 6.28 4.68 15.05; P5 4.68 6.28 15.22; Ga12 5.33 2.91 13.78; Ga14 8.04 5.64 13.77; H71 7.05 3.91 16.59; Si73 8.77 2.19 16.52; H74 7.55 3.41 17.16; H75 9.83 2.91 17.26; H76 8.02 1.13 17.21; H77 8.29 2.71 15.21", "the path's end": "P2 10.13 0.83 14.85; P4 6.29 4.66 15.19; P5 4.68 6.28 15.21; Ga12 5.36 2.96 13.83; Ga14 7.98 5.60 13.82; H71 6.76 4.16 18.41; Si73 9.76 1.23 17.03; H74 6.89 4.03 19.13; H75 11.03 1.69 17.65; H76 9.29 -0.02 17.67; H77 8.72 2.28 17.07"}, "run_times": ["relaxations with the learned potential PET-MAD and D3(BJ) (72 atoms): 20 s on 8 vCPUs (AMD EPYC).", "search for the step's paths with the learned potential PET-MAD and D3(BJ), 2 runs (77 atoms): 1,085 to 2,444 s each on 16 vCPUs (AMD EPYC, Intel Xeon).", "r²SCAN+rVV10 relaxation in our DFT code, with the learned potential PET-MAD choosing the steps, 10 runs (72 to 77 atoms): 30 to 199 s each on 16 vCPUs (AMD EPYC, Intel Xeon, Intel Xeon 6975P-C).", "r²SCAN+rVV10 single point in our DFT code, with a search for lower electronic states, 13 runs (72 to 77 atoms): 74 to 296 s each on 16 vCPUs (AMD EPYC, AMD EPYC 9755, Intel Xeon).", "r²SCAN+rVV10 relaxation of a molecule in our DFT code, with the learned potential PET-MAD choosing the steps, 2 runs (2 to 5 atoms): 19 to 41 s each on 8 vCPUs (AMD EPYC, Intel Xeon).", "r²SCAN+rVV10 single point of a molecule in our DFT code, with a search for lower electronic states, 2 runs (2 to 5 atoms): 20 to 70 s each on 8 vCPUs (AMD EPYC, Intel Xeon).", "r²SCAN+rVV10 search for saddles and their ends in our DFT code, with the learned potential PET-MAD choosing the steps (77 atoms): 1,657 s on 16 vCPUs (Intel Xeon).", "search for the lowest product with the learned potential PET-MAD and D3(BJ), 2 runs (77 atoms): 145 to 182 s each on 16 vCPUs (AMD EPYC).", "rev-vdW-DF2 single point in our DFT code, with a search for lower electronic states, 2 runs (72 to 75 atoms): 89 to 117 s each on 16 vCPUs (AMD EPYC, Intel Xeon).", "RPBE single point in our DFT code, with a search for lower electronic states, 2 runs (72 to 75 atoms): 53 to 57 s each on 16 vCPUs (AMD EPYC, Intel Xeon).", "HSE06-D3(BJ) single point in our DFT code, with a search for lower electronic states (75 atoms): 18 s on one H100.", "ωB97M-V single point in our DFT code, with a search for lower electronic states (75 atoms): 51 s on one H100.", "rev-vdW-DF2 single point of a molecule in our DFT code, with a search for lower electronic states, 2 runs (2 to 5 atoms): 10 to 23 s each on 8 vCPUs (AMD EPYC, Intel Xeon).", "RPBE single point of a molecule in our DFT code, with a search for lower electronic states, 2 runs (2 to 5 atoms): 6 to 13 s each on 8 vCPUs (AMD EPYC, Intel Xeon).", "HSE06-D3(BJ) single point of a molecule in our DFT code, with a search for lower electronic states, 2 runs (2 to 5 atoms): 15 to 18 s each on 8 vCPUs (AMD EPYC, Intel Xeon).", "ωB97M-V single point of a molecule in our DFT code, with a search for lower electronic states, 2 runs (2 to 5 atoms): 37 to 60 s each on 8 vCPUs (AMD EPYC, Intel Xeon).", "HSE06-D3(BJ) single point in our DFT code, with a search for lower electronic states (72 atoms): 16 s on one H200.", "ωB97M-V single point in our DFT code, with a search for lower electronic states (72 atoms): 36 s on one H200.", "rev-vdW-DF2 single points on 4 structures in our DFT code, with a search for lower electronic states (77 atoms): 614 s on 16 vCPUs (Intel Xeon).", "RPBE single points on 4 structures in our DFT code, with a search for lower electronic states (77 atoms): 320 s on 16 vCPUs (AMD EPYC).", "HSE06-D3(BJ) single points on 4 structures in our DFT code, with a search for lower electronic states (77 atoms): 4,037 s on 16 vCPUs (Intel Xeon).", "ωB97M-V single points on 4 structures in our DFT code, with a search for lower electronic states (77 atoms): 5,317 s on 16 vCPUs (AMD EPYC).", "r²SCAN+rVV10 force constants by finite differences in our DFT code, 5 runs (72 to 77 atoms): 282 to 1,155 s each on 16 vCPUs (AMD EPYC, Intel Xeon).", "r²SCAN+rVV10 force constants by finite differences in our DFT code, 2 runs (2 to 5 atoms): 48 to 71 s each on 8 vCPUs (AMD EPYC, Intel Xeon)."]}